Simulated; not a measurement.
{"formula": "La2Mg3Sn4", "space_group": "Cmce", "property": "Mössbauer parameters", "of": {"nucleus": "119Sn"}, "method": {"name": "r²SCAN", "program": "dft", "known_error": "In our tests its isomer shifts missed 27 measured ones by 0.12 mm/s on average, and its splittings were typically a quarter off, and too large for tin(II)."}, "notes": ["The parameters are for atoms at rest. Velocities are for the γ ray of 23.87 keV. The splitting has the sign of eQVzz, for the excited level's tabulated quadrupole moment Q of −132 mb (Stone, IAEA, INDC(NDS)-0833, 2021). A site's number counts its element's sites in the structure's order.", "The isomer shift is against CaSnO₃ or SnO₂, from the density at the nucleus by a straight line that is fitted to the measured shifts of 27 sites. How well it ranks similar crystals hasn't been tested.", "Spin–orbit coupling is left out, which can move the gradients at and beside Sn. In our tests it moved some heavy elements' by next to nothing, and Bi's in Bi₂Se₃ by over half.", "Where the asymmetry is near 1, the signs and Vzz's axis say little."], "values": {"sites": {"Sn1": {"isomer_shift_mm_per_s": 2.09, "quadrupole_splitting_mm_per_s": -1.71, "Vzz_1e21_V_per_m2": 20.7, "asymmetry": 0.01, "Vzz_axis": "at 51° to its shortest bond (to Mg)"}, "Sn2": {"isomer_shift_mm_per_s": 2.07, "quadrupole_splitting_mm_per_s": 0.57, "Vzz_1e21_V_per_m2": 5.97, "asymmetry": 0.97}}, "mean_isomer_shift_mm_per_s": 2.08}, "structure": {"cell": {"a": 6.489, "b": 16.924, "c": 8.721}, "sites": [["La", "8f", 0, 0.1147, 0.4171], ["Mg", "4a", 0, 0, 0], ["Mg", "8e", 0.25, 0.286, 0.25], ["Sn", "8e", 0.25, 0.4542, 0.25], ["Sn", "8f", 0, 0.1858, 0.0501]], "relaxed_in": "r²SCAN", "starting_structure": "a calculated one from the Alexandria database"}, "ground_state": {"method": "r²SCAN", "program": "dft", "energy_above_hull_meV_per_atom": 33, "magnetic_order": "none"}, "notes_on_the_results": {"notes": ["At Sn2, a coarser mesh of k-points changes the quadrupole splitting by 0.03 mm/s.", "At Sn2 the asymmetry is so near 1 that the quadrupole splitting and Vzz have no sign.", "By Löwdin's projections, Sn1's valence shell holds 1.56 s and 3.30 p electrons, of which the p orbital along the axis of Vzz holds 0.87 electrons, and the two across it 1.21 each on average; Sn2's valence shell holds 1.60 s and 3.46 p electrons, of which the p orbital along the axis of Vzz holds 1.20 electrons, and the two across it 1.13 each on average. These counts move charge from anions to cations, so they compare only between sites with like neighbours, and to about 0.03 electron. In our tests such counts followed large changes of a gradient, but not always those of about 10%. In a few test crystals an s electron was worth about +3.6 mm/s of shift, and a p electron −0.4."]}, "run_times": {"this_property": ["r²SCAN single point with electric field gradients, 2 runs (18 atoms): 16 s (192 k-points) and 29 s (384 k-points) on 16 vCPUs (AMD EPYC).", "r²SCAN single point (18 atoms, 192 k-points): 26 s on 16 vCPUs (AMD EPYC).", "Together these used 19 vCPU-minutes."]}}